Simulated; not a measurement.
{"property": "formation energy and charge levels of a defect in a 2D semiconductor or insulator", "host": "monolayer WSe₂ (2H)", "formula": "WSe2", "defect": "an adatom of Sc", "symbol": "Sc_ad", "series": ["Adatoms on monolayer WSe₂, with what is put in changing", "Monolayers with Sc as an adatom, with the host changing"], "method": "Plane-wave PAW DFT in our DFT code, on a free-standing monolayer that repeats only in its plane, with no symmetry and no vibrations. r²SCAN+rVV10 made 108 rough relaxations in a cell of 48 sites at one k-point, from different sites, remade bonds, random moves and net spins, and from the lowest neutral shapes among 120 relaxations in the learned potential PET-MAD and in another. r²SCAN+rVV10 relaxed the lowest few at each charge in the main cell of 108 sites at Γ, and HSE06, which has no dispersion here, relaxed the lowest few of those, and each charge's shape at the next. r²SCAN+rVV10 also tried HSE06's lowest. rev-vdW-DF2 relaxed only r²SCAN+rVV10's lowest, or failing that HSE06's. Each of these three functionals has its own lattice, which is held. Forces were brought under 0.025 eV/Å. The charges from −2 to +2 were tried. The screened hybrid is a single point on HSE06's structure. It is r²SCAN with a share of exact exchange that follows the sheet's calculated screening, from 6% at short range to 100% at long range. Spin–orbit coupling is only in the values that name it, which are single points with any moment along the normal. Each listed charge's lowest state in the main cell was tested by our DFT code's search for lower electronic states. A charged cell is corrected to a lone defect by our own form of the dielectric-slab correction (after Komsa and others, Phys. Rev. X 4, 031044), with r²SCAN+rVV10's static polarisabilities and the far atoms' potentials.", "lab_check_and_known_error": "This kind missed its lab check for levels, sites and ionisation energies, and passed it for the type of doping. The levels were measured by tunnelling in Mo and W dichalcogenides on substrates, while these sheets are free, and are themselves uncertain by 0.1 to 0.35 eV. With spin–orbit shifts added, HSE06's one-electron levels missed 21 measured depths by 0.30 eV on average (14% of the gap, against a mark of 10%), mostly by being shallower, and ordered 87% of clearly different pairs rightly. Its charge transition levels missed 12 by 0.29 eV (15%), the screened hybrid's by 0.27 (14%), and both ordered only 55% rightly. HSE06 had the measured type of doping in 24 of 26 cases, and the site, shape or spin in 10 of 14, some of them measured on thicker crystals, and two hosts' ionisation energies missed by 3% on average. Before doubtful measurements were set aside those were 25 of 29, 10 of 15 and, for three hosts, 6%. No formation energy was checked against a measurement. In r²SCAN+rVV10, and mostly in Mo and W dichalcogenides, a cell about twice as large moved formation energies and levels by 0.02 eV on average (under 1% of the mean energy or gap), though a shallow carrier's can move by 0.2. In that functional VASP repeated 49 formation energies to 0.02 eV on average (0.7% of their mean size), and 99 levels to under 0.01 eV (0.3% of the gap). In 59 cases from across this kind, a search with three times the starts found an HSE06 state that was over 0.1 eV lower (4% of a typical gap) at 10 of 195 charges, by up to 0.85 eV, though at none in a Mo or W dichalcogenide.", "definitions": "A defect counts as named while its guests stay near their sites and no other atom leaves its own by most of a bond. Other defects of the same atoms, such as swaps, weren't searched in full. Charge transition levels are thermodynamic, between the lowest shapes and spins found at each charge, and include the weakly screened energy of charging a sheet in vacuum. Of the band gaps, only the screened hybrid's and G₀W₀'s have that energy too, so a level just beyond another method's edge (a negative depth) can be inside a free sheet's gap. The screened hybrid's depths can be a few tenths of an eV too large, as its gap is mostly wider than G₀W₀'s and lacks spin–orbit coupling. A substrate or a dielectric would narrow the gap, and make donors and acceptors shallower. A carrier spreads over the cell if its mean weight on the outer half of the atoms is over 60% of that on all. A charge that is only such a carrier isn't counted, and a method that doesn't hold a charge has no value for its levels. A defect that is positive at mid-gap acts as a donor, and one that is negative as an acceptor, while a neutral one may still be a deep trap. There two charges are given where a level lies within 0.1 eV, and a neutral defect's spread carrier counts as given up. The screening length is 2π times the in-plane polarisability. One-electron levels are Kohn–Sham eigenvalues above that method's valence band, aligned by the far atoms with no charge correction. They're among the ten bands on either side of the last filled one, less those that spread over the cell. Without spin or spin–orbit coupling each holds two electrons. HSE06's solid reservoirs have r²SCAN+rVV10's cells, which are scaled to its own minimum unless they hold layers, chains or molecules. In a limit that is rich in one of the host's elements, the monolayer sets the other's, and no further compound is considered. A method in which the monolayer is unstable against its elements has no such limits. Heights count from the bent sheet, and nearest atoms are in Å from the defect's middle, with z along the normal. Moments are Hirshfeld's. A small v is a vacancy.", "notes": ["In HSE06 and r²SCAN+rVV10 neutral Sc_ad is metastable, since the same atoms are lower as another defect, which is described at the end. No barrier between them was calculated, and no other neutral value is of that form.", "In r²SCAN+rVV10 the level to the charge -2 lies well inside the conduction band, and isn't listed."], "host_values": {"lattice_constants_Å": {"HSE06": [3.287], "r²SCAN+rVV10": [3.299], "rev-vdW-DF2": [3.304]}, "bonds_in_HSE06_Å": {"W–Se": [2.52]}, "band_gap_eV": {"HSE06": 2.08, "screened hybrid": 2.58, "r²SCAN+rVV10": 1.7, "rev-vdW-DF2": 1.6, "r²SCAN+rVV10 with spin–orbit coupling": 1.41, "G₀W₀ from r²SCAN, on HSE06's structure": 2.35}, "valence_band_from_the_vacuum_eV": {"HSE06": -5.47, "screened hybrid": -5.77, "r²SCAN+rVV10": -5.34, "rev-vdW-DF2": -5.31, "r²SCAN+rVV10 with spin–orbit coupling": -5.09}, "static_screening_length_in_r²SCAN+rVV10_Å": 44.1, "formation_energy_eV_per_formula_unit": {"HSE06": -1.94, "r²SCAN+rVV10": -1.62, "rev-vdW-DF2": -1.48}}, "formation_energy_when_neutral_eV": {"caution": "Some of these results are doubtful; see the notes after them.", "from hcp Sc": {"HSE06": 2.78, "r²SCAN+rVV10": 2.57, "rev-vdW-DF2": 2.59}, "notes_on_the_results": {"caution": ["At the charge 0 the same atoms were 1.0 eV lower as another defect, in HSE06, which isn't counted."]}}, "energy_released_as_the_free_neutral_atom_joins_the_sheet_eV": {"HSE06": 0.76, "r²SCAN+rVV10": 1.59, "rev-vdW-DF2": 1.53}, "charge_with_the_Fermi_level_at_mid_gap": {"HSE06": "+1", "screened hybrid": "+1", "r²SCAN+rVV10": "+1", "rev-vdW-DF2": "+1 or 0"}, "charges_stable_within_the_gap": {"HSE06": [2, 1, 0], "screened hybrid": [2, 1, 0]}, "charge_transition_levels": [{"transition": "(+2/+1)", "from_the_vacuum_eV": {"HSE06": -5.25, "screened hybrid": -5.4, "r²SCAN+rVV10": -5.44, "rev-vdW-DF2": -5.53, "r²SCAN+rVV10 with spin–orbit coupling": -5.43}, "above_the_valence_band_eV": {"HSE06": 0.23, "screened hybrid": 0.37, "r²SCAN+rVV10": -0.1, "rev-vdW-DF2": -0.22, "r²SCAN+rVV10 with spin–orbit coupling": -0.34}, "below_the_conduction_band_eV": {"HSE06": 1.85, "screened hybrid": 2.21, "r²SCAN+rVV10": 1.8, "rev-vdW-DF2": 1.82, "r²SCAN+rVV10 with spin–orbit coupling": 1.75}}, {"transition": "(+1/0)", "caution": "Some of these results are doubtful; see the notes after them.", "from_the_vacuum_eV": {"HSE06": -4.16, "screened hybrid": -4.24, "r²SCAN+rVV10": -4.33, "rev-vdW-DF2": -4.52, "r²SCAN+rVV10 with spin–orbit coupling": -4.34}, "above_the_valence_band_eV": {"HSE06": 1.32, "screened hybrid": 1.52, "r²SCAN+rVV10": 1.02, "rev-vdW-DF2": 0.79, "r²SCAN+rVV10 with spin–orbit coupling": 0.75}, "below_the_conduction_band_eV": {"HSE06": 0.76, "screened hybrid": 1.05, "r²SCAN+rVV10": 0.69, "rev-vdW-DF2": 0.81, "r²SCAN+rVV10 with spin–orbit coupling": 0.66}, "notes_on_the_results": {"caution": ["At the charge 0 the same atoms were 1.0 eV lower as another defect, in HSE06, which isn't counted."]}}, {"transition": "(0/-1)", "caution": "Some of these results are doubtful; see the notes after them.", "from_the_vacuum_eV": {"HSE06": -3.0, "screened hybrid": -3.08, "r²SCAN+rVV10": -3.19, "rev-vdW-DF2": -3.45, "r²SCAN+rVV10 with spin–orbit coupling": -3.2}, "above_the_valence_band_eV": {"HSE06": 2.47, "screened hybrid": 2.69, "r²SCAN+rVV10": 2.15, "rev-vdW-DF2": 1.86, "r²SCAN+rVV10 with spin–orbit coupling": 1.89}, "below_the_conduction_band_eV": {"HSE06": -0.4, "screened hybrid": -0.11, "r²SCAN+rVV10": -0.45, "rev-vdW-DF2": -0.26, "r²SCAN+rVV10 with spin–orbit coupling": -0.47}, "notes_on_the_results": {"caution": ["At the charge -1 the carrier is lower when spread over the cell in HSE06 and r²SCAN+rVV10, where a higher state that holds it is counted. At the charge 0 the same atoms were 1.0 eV lower as another defect, in HSE06, which isn't counted. At the charge -1 the same atoms were 1.6 eV lower as another defect, in r²SCAN+rVV10's rough search, which isn't counted."]}}], "agreement_of_the_methods": "HSE06, r²SCAN+rVV10 and rev-vdW-DF2 agree on the sign of the formation energy from the elements, and span 0.21 eV, or 8% of the largest. HSE06, screened hybrid, r²SCAN+rVV10 and rev-vdW-DF2 agree on its charge at mid-gap, though a level lies close to there. From the vacuum, the 4 functionals' (+2/+1) levels span 0.28 eV, or 13% of HSE06's gap. From the vacuum, the 4 functionals' (+1/0) levels span 0.36 eV, or 17% of HSE06's gap. From the vacuum, the 4 functionals' (0/-1) levels span 0.45 eV, or 22% of HSE06's gap.", "states": [{"charge": 2, "method": "HSE06", "net_spin_μB": 1, "structure": "One Sc lies 1.74 Å beyond the sheet's outer plane of atoms, in line with a site of W along the normal, with 3 Se at 2.61 and 2.63 (×2) Å and 1 W at 3.36 Å.", "largest_moments_μB": ["Sc 0.88"], "Bader_charges_e": ["Sc +1.47"], "one_electron_levels_in_the_gap_eV": {"HSE06": ["1.46: up, empty, 41% on Sc, 30% on Se, 29% on W", "1.53: up, empty, 52% on Sc, 25% on W, 23% on Se", "1.74: up, empty, 41% on Sc, 31% on W, 28% on Se", "1.83: up, empty, 36% on W, 33% on Se, 31% on Sc", "1.94: up, empty, 71% on W, 15% on Se, 13% on Sc", "1.65: down, empty, 37% on W, 32% on Se, 30% on Sc", "1.75: down, empty, 37% on Sc, 33% on W, 30% on Se", "1.88: down, empty, 40% on W, 37% on Se, 23% on Sc", "1.92: down, empty, 44% on W, 36% on Se, 20% on Sc", "1.98: down, empty, 56% on W, 33% on Se, 11% on Sc"], "r²SCAN+rVV10 with spin–orbit coupling": ["0.65: empty", "0.82: empty", "0.96 (×2): empty", "1.09: empty", "1.15 (×2): empty", "1.23: empty", "1.29: empty"]}, "charge_correction_eV": 3.55, "nearest_atoms": ["Sc 0.00 0.00 3.44", "Se -1.69 -0.97 1.70", "Se 1.72 -0.98 1.71", "Se 0.01 1.98 1.71", "W 0.01 0.01 0.08"]}, {"charge": 1, "method": "HSE06", "net_spin_μB": 2, "structure": "One Sc lies 1.80 Å beyond the sheet's outer plane of atoms, in line with a site of W along the normal, with 3 Se at 2.65 Å and 1 W at 3.45 Å.", "largest_moments_μB": ["Sc 1.38", "W 0.07", "W 0.07", "Se 0.07", "Se 0.07", "Se 0.06", "W 0.06"], "Bader_charges_e": ["Sc +1.16"], "one_electron_levels_in_the_gap_eV": {"HSE06": ["0.98: up, filled, 68% on Sc, 17% on Se, 15% on W", "1.12: up, filled, 64% on Sc, 19% on Se, 18% on W", "1.84: up, empty, 36% on W, 33% on Se, 31% on Sc"], "r²SCAN+rVV10 with spin–orbit coupling": ["0.71: filled", "0.81: filled", "1.18: empty", "1.36: empty", "1.41: empty"]}, "charge_correction_eV": 0.96, "nearest_atoms": ["Sc 0.00 0.00 3.48", "Se 1.66 -0.96 1.67", "Se -1.70 -0.95 1.68", "Se -0.02 1.95 1.68", "W -0.02 0.01 0.03"]}, {"charge": 0, "method": "HSE06", "net_spin_μB": 3, "structure": "One Sc lies 1.87 Å beyond the sheet's outer plane of atoms, in line with a site of W along the normal, with 3 Se at 2.68 Å and 1 W at 3.51 Å.", "largest_moments_μB": ["Sc 1.68", "W 0.11", "W 0.11", "W 0.11", "W 0.11", "W 0.10", "W 0.10"], "Bader_charges_e": ["Sc +0.90"], "one_electron_levels_in_the_gap_eV": {"HSE06": ["1.42 (×2): up, filled, 57% on Sc, 22% on Se, 21% on W", "1.53: up, filled, 48% on Sc, 27% on Se, 26% on W"], "r²SCAN+rVV10 with spin–orbit coupling": ["1.04 (×2): filled", "1.09: filled"]}, "nearest_atoms": ["Sc 0.00 0.00 3.56", "Se 0.00 1.93 1.71", "Se -1.67 -0.97 1.71", "Se 1.68 -0.97 1.70", "W 0.00 0.00 0.05"], "next_states_found": [{"higher_by_eV": {"HSE06": 0.08}, "net_spin_μB": 1, "structure": "One Sc lies 1.93 Å beyond the sheet's outer plane of atoms, in line with a site of W along the normal, with 3 Se at 2.71 and 2.74 (×2) Å and 1 W at 3.53 Å."}, {"higher_by_eV": {"HSE06": 0.45}, "net_spin_μB": 1, "structure": "One Sc lies 1.27 Å beyond the sheet's outer plane of atoms, in a hollow, with 3 Se at 2.41 (×2) and 2.43 Å and 3 W at 3.40, 3.43 and 3.46 Å."}]}, {"charge": -1, "method": "HSE06", "net_spin_μB": 0, "structure": "One Sc lies 1.24 Å beyond the sheet's outer plane of atoms, in a hollow, with 3 Se at 2.39 Å and 3 W at 3.38 Å.", "Bader_charges_e": ["Sc +1.43"], "one_electron_levels_in_the_gap_eV": {"HSE06": ["0.15: filled, 69% on W, 31% on Se", "1.27 (×2): filled, 50% on W, 32% on Se, 17% on Sc", "2.05: empty, 42% on Se, 42% on W, 16% on Sc"], "r²SCAN+rVV10 with spin–orbit coupling": ["0.90 (×2): filled", "1.00 (×2): filled", "1.40 (×2): empty"]}, "charge_correction_eV": 0.64, "nearest_atoms": ["Sc 0.00 0.00 3.00", "Se -1.86 1.07 1.94", "Se 1.86 1.07 1.94", "Se 0.00 -2.15 1.94", "W 0.00 1.74 0.10", "W 1.51 -0.87 0.10", "W -1.51 -0.87 0.10"], "next_states_found": [{"higher_by_eV": {"HSE06": 0.18}, "net_spin_μB": 2, "structure": "One Sc lies 1.42 Å beyond the sheet's outer plane of atoms, in a hollow, with 3 Se at 2.46 (×2) and 2.48 Å and 3 W at 3.51 (×2) and 3.54 Å. Of the host's atoms, these have drawn together: W–W from 3.29 to 2.91 Å."}]}], "lowest_neutral_shapes_of_the_search": [{"method": "r²SCAN+rVV10, roughly, in the small cell", "above_the_lowest_eV": 0.0, "net_spin_μB": 3, "structure": "One Sc lies 1.87 Å beyond the sheet's outer plane of atoms, in line with a site of W along the normal, with 3 Se at 2.67 Å and 1 W at 3.51 Å."}, {"method": "r²SCAN+rVV10, roughly, in the small cell", "above_the_lowest_eV": 0.37, "net_spin_μB": 1, "structure": "One Sc lies 1.29 Å beyond the sheet's outer plane of atoms, in a hollow, with 3 Se at 2.43 Å and 3 W at 3.43 (×2) and 3.49 Å."}, {"method": "r²SCAN+rVV10, roughly, in the small cell", "above_the_lowest_eV": 0.37, "net_spin_μB": 3, "structure": "One Sc lies 1.55 Å beyond the sheet's outer plane of atoms, in a hollow, with 3 Se at 2.53 Å and 3 W at 3.69 Å."}, {"method": "r²SCAN+rVV10, roughly, in the small cell", "above_the_lowest_eV": 0.45, "net_spin_μB": 3, "structure": "One Sc lies 2.00 Å beyond the sheet's outer plane of atoms, in a hollow, with 3 Se at 2.76 Å."}], "the_same_neutral_atoms_as_another_defect": {"lower_by_eV": {"HSE06": 1.02, "r²SCAN+rVV10": 0.84}, "method": "HSE06", "net_spin_μB": 1, "structure": "One Se lies 3.00 Å beyond the sheet's outer plane of atoms, leaning from its nearest atom, with 1 Sc at 2.31 Å. One Sc lies 0.84 Å outwards and 0.44 Å sideways from a site of Se, with 5 Se at 2.31, 2.94 (×2), 3.33 and 3.36 Å and 3 W at 3.08 (×2) and 3.36 Å."}, "run_times": ["r²SCAN+rVV10 single point in our DFT code (48 atoms): 18 s on 4 vCPUs (AMD EPYC).", "r²SCAN+rVV10 rough relaxations of the search, up to eight in turn, in our DFT code, 21 runs (49 atoms): 77 to 8,367 s each on 4 vCPUs (AMD EPYC, Intel Xeon).", "relaxations with a learned potential, and not DFT (49 atoms): 9 s on one shared H100.", "relaxations with the learned potential PET-MAD, and not DFT (49 atoms): 103 s on 16 vCPUs (AMD EPYC).", "r²SCAN+rVV10 single point in our DFT code, 6 runs (108 to 109 atoms): 34 to 157 s each on 16 vCPUs (AMD EPYC).", "r²SCAN+rVV10 relaxation in our DFT code, 14 runs (109 atoms): 65 to 970 s each on 16 vCPUs (AMD EPYC, Intel Xeon).", "HSE06 single point in our DFT code (108 atoms): 14 s on one H200.", "HSE06 relaxation in our DFT code, 9 runs (109 atoms): 12 to 45 s each on one H200.", "r²SCAN+rVV10 search for a lower electronic state in our DFT code, 5 runs (109 atoms): 275 to 929 s each on 16 vCPUs (AMD EPYC, Intel Xeon).", "HSE06 search for a lower electronic state in our DFT code (109 atoms): 44 s on one H100.", "HSE06 search for a lower electronic state in our DFT code, 4 runs (109 atoms): 42 to 82 s each on one H200.", "screened hybrid single point in our DFT code (108 atoms): 24 s on one H100.", "screened hybrid single point with a search for a lower electronic state in our DFT code, 4 runs (109 atoms): 45 to 161 s each on one H200.", "rev-vdW-DF2 single point in our DFT code (108 atoms): 27 s on 16 vCPUs (AMD EPYC).", "rev-vdW-DF2 relaxation with a search for a lower electronic state in our DFT code, 4 runs (109 atoms): 57 to 521 s each on 16 vCPUs (AMD EPYC, Intel Xeon).", "r²SCAN+rVV10 spin–orbit single point in our DFT code (108 atoms): 14 s on one H100.", "r²SCAN+rVV10 spin–orbit single point with a search for a lower electronic state in our DFT code, 4 runs (109 atoms): 17 to 91 s each on one H200."]}